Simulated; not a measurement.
{"formula": "TaNbSe4", "space_group": "P-6m2", "property": "magnetic ground state among collinear orders", "method": {"name": "r²SCAN+rVV10", "program": "dft", "known_error": "On metals with no moment on V to Ni or in an f shell in our tests, it told rightly whether a magnet has a net moment or is an antiferromagnet in 4 of 7, gave moments to 7 of 18 that have no magnetic order, and made weak magnets' moments several times too large. Its competing phases and elements may have used any of our builds. Put on one zero, their energies agreed within 0.13 meV per atom in nine of ten, but about one magnetic run in fifty ended in another state."}, "notes": ["The moments are spins alone, and a site's is that within a sphere whose radius is about 0.4 of its atom's shortest bond.", "The values with spin–orbit coupling rest on a further run, with no atom moved and the spins started along c. All the others leave it out.", "r²SCAN+rVV10 can give a metal moments that are too large, or that the real one lacks, and can choose the wrong order."], "caution": "Some of these results are doubtful; see the notes after them.", "structure": {"cell": {"a": 3.462, "c": 13.014}, "sites": [["Ta", "1a", 0, 0, 0], ["Nb", "1d", "1/3", "2/3", 0.5], ["Se", "2g", 0, 0, 0.3715], ["Se", "2h", "1/3", "2/3", 0.1278]], "relaxed_in": "r²SCAN+rVV10", "starting_structure": "a calculated one from the Open Quantum Materials Database"}, "values": {"magnetic_order": "ferromagnetic", "kind_of_order_is_decided_in_this_method": false, "net_moment_μB_per_formula_unit": 1.67, "magnetisation_T": 0.14, "site_moments_μB": {"Ta": 0.4, "Nb": 0.54}, "spin_polarisation_at_fermi_level_percent": -39, "with_spin_orbit": {"sizes_of_spin_moments_μB": {"Ta": 0.41, "Nb": 0.53}, "net_spin_moment_μB_per_formula_unit": 1.66}, "without_it_on_the_same_k_points": {"sizes_of_spin_moments_μB": {"Ta": 0.41, "Nb": 0.53}, "net_spin_moment_μB_per_formula_unit": 1.67}, "list_of_orders": [{"order": "parallel spins", "energy_meV_per_magnetic_atom": 0}, {"order": "spins opposed in none of the Ta–Ta pairs at 3.46 Å and half of the Nb–Ta pairs at 6.81 Å", "energy_meV_per_magnetic_atom": 2.1}, {"order": "Nb opposed to Ta (spins opposed in none of the Ta–Ta pairs at 3.46 Å and all of the Nb–Ta pairs at 6.81 Å)", "energy_meV_per_magnetic_atom": 3.6}]}, "ground_state": {"method": "r²SCAN+rVV10", "program": "dft", "energy_above_hull_meV_per_atom": 2}, "notes_on_the_results": {"notes": ["By their coarse meshes of k-points, the list's energies can be several meV off.", "The polarisation is averaged over about 0.1 eV, and is negative since it favours the minority spin.", "The magnetic order is undecided, since the lowest states are too close to rank with confidence. One of them has opposed spins and no net moment, and the values are for another.", "This is the lowest state found from ten collinear starts. The list's distances and energies, per Ta or Nb atom, are from rougher runs with fewer k-points, on the structure relaxed from parallel spins. With the two compared states relaxed and with the full k-points, the best other state lies 2.6 meV per Ta or Nb atom higher. The list leaves out further states, from +9.5 up.", "It isn't a half-metal: the minority spin has a gap of 0.14 eV, but the Fermi level lies 0.22 eV above it."]}}